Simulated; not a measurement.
{"formula": "BaCaSn2O6", "space_group": "Pmn2_1", "property": "infrared spectrum", "method": {"name": "r²SCAN, from the harmonic vibrations at Γ and the Born charges", "program": "dft", "known_error": "In our tests of r²SCAN on 200 measured infrared and Raman lines of 41 crystals, half of the frequencies were within 1.6% and nine in ten within 7%, soft ones worst, but no intensity was compared with a measurement."}, "notes": ["By symmetry, the optical modes are 13A2, seen in Raman spectra alone; and 16A1 + 12B1 + 16B2, seen in both Raman and infrared spectra.", "Only a few kinds of bond are examined in naming a mode's motion, so it may also stretch others.", "The lines are at their harmonic, transverse frequencies. Stability away from Γ wasn't calculated. Intensities are areas, averaged over directions and for a mole of the formula as it's written. A relative one has the largest as 100, and is null where symmetry forbids the line. Brackets give the direction of the field that is absorbed. Only the main shares of the kinetic energy are given.", "The values leave out spin–orbit coupling.", "The remaining notes are on the crystal's structure and ground state.", "The gap of an oxide of Zn, Cd, In or tetravalent Sn in r²SCAN is often half the real one."], "caution": "Some of these results are doubtful; see the notes after them.", "structure": {"cell": {"a": 8.077, "b": 5.786, "c": 5.717}, "sites": [["Ba", "2a", 0, 0.2429, 0], ["Ca", "2a", 0, 0.702, 0.4816], ["Sn", "4b", 0.2489, 0.7552, 0.998], ["O", "2a", 0, 0.2803, 0.5459], ["O", "2a", 0, 0.7591, 0.9039], ["O", "4b", 0.2039, 0.9614, 0.2895], ["O", "4b", 0.2177, 0.4923, 0.2402]], "relaxed_in": "r²SCAN", "starting_structure": "a calculated one from the Open Quantum Materials Database"}, "values": {"infrared_active_lines": 44, "strongest_line_cm-1": 276, "its_intensity_km_per_mol": 1003, "total_intensity_km_per_mol": 7736, "highest_polar_longitudinal_frequency_cm-1": 743, "lines": [{"frequency_cm-1": 85, "symmetry": "A2", "relative_intensity": null, "raman_active": true, "kinetic_energy": "Ba 41%, O 32%, Ca 15%"}, {"frequency_cm-1": 94, "symmetry": "A1 (∥ c)", "relative_intensity": 4, "raman_active": true, "kinetic_energy": "O 57%, Ba 25%, Ca 18%"}, {"frequency_cm-1": 103, "symmetry": "A1 (∥ c)", "relative_intensity": 0, "raman_active": true, "kinetic_energy": "Ba 66%, O 16%"}, {"frequency_cm-1": 112, "symmetry": "B2 (∥ b)", "relative_intensity": 1, "raman_active": true, "kinetic_energy": "Ba 88%"}, {"frequency_cm-1": 124, "symmetry": "B1 (∥ a)", "relative_intensity": 2, "raman_active": true, "kinetic_energy": "Sn 77%, O 21%"}, {"frequency_cm-1": 130, "symmetry": "A2", "relative_intensity": null, "raman_active": true, "kinetic_energy": "Sn 67%, Ba 17%, O 15%"}, {"frequency_cm-1": 141, "symmetry": "B2 (∥ b)", "relative_intensity": 5, "raman_active": true, "kinetic_energy": "Ba 61%, Sn 20%, O 17%"}, {"frequency_cm-1": 145, "symmetry": "B1 (∥ a)", "relative_intensity": 7, "raman_active": true, "kinetic_energy": "Ba 70%, Sn 22%"}, {"frequency_cm-1": 146, "symmetry": "A2", "relative_intensity": null, "raman_active": true, "kinetic_energy": "O 66%, Ba 29%"}, {"frequency_cm-1": 150, "symmetry": "B2 (∥ b)", "relative_intensity": 0, "raman_active": true, "kinetic_energy": "Ca 48%, O 31%"}, {"frequency_cm-1": 154, "symmetry": "B1 (∥ a)", "relative_intensity": 27, "raman_active": true, "kinetic_energy": "Ca 79%"}, {"frequency_cm-1": 155, "symmetry": "A1 (∥ c)", "relative_intensity": 3, "raman_active": true, "kinetic_energy": "Ba 64%, Sn 25%"}, {"frequency_cm-1": 157, "symmetry": "A2", "relative_intensity": null, "raman_active": true, "kinetic_energy": "Sn 91%"}, {"frequency_cm-1": 165, "symmetry": "B2 (∥ b)", "relative_intensity": 2, "raman_active": true, "kinetic_energy": "O 51%, Ca 33%"}, {"frequency_cm-1": 169, "symmetry": "A1 (∥ c)", "relative_intensity": 6, "raman_active": true, "kinetic_energy": "Ca 64%, O 18%"}, {"frequency_cm-1": 188, "symmetry": "A2", "relative_intensity": null, "raman_active": true, "kinetic_energy": "Ca 72%, O 16%"}, {"frequency_cm-1": 190, "symmetry": "B2 (∥ b)", "relative_intensity": 17, "raman_active": true, "kinetic_energy": "Ca 79%"}, {"frequency_cm-1": 199, "symmetry": "A1 (∥ c)", "relative_intensity": 12, "raman_active": true, "kinetic_energy": "Ca 71%, O 23%"}, {"frequency_cm-1": 213, "symmetry": "B2 (∥ b)", "relative_intensity": 11, "raman_active": true, "kinetic_energy": "Sn 71%, O 28%"}, {"frequency_cm-1": 229, "symmetry": "A1 (∥ c)", "relative_intensity": 0, "raman_active": true, "kinetic_energy": "O 60%, Sn 26%"}, {"frequency_cm-1": 245, "symmetry": "B1 (∥ a)", "relative_intensity": 51, "raman_active": true, "kinetic_energy": "Sn 68%, O 31%"}, {"frequency_cm-1": 247, "symmetry": "A1 (∥ c)", "relative_intensity": 5, "raman_active": true, "kinetic_energy": "O 78%, Sn 17%"}, {"frequency_cm-1": 248, "symmetry": "B2 (∥ b)", "relative_intensity": 20, "raman_active": true, "kinetic_energy": "O 83%"}, {"frequency_cm-1": 251, "symmetry": "A2", "relative_intensity": null, "raman_active": true, "kinetic_energy": "O 90%"}, {"frequency_cm-1": 253, "symmetry": "A1 (∥ c)", "relative_intensity": 38, "raman_active": true, "kinetic_energy": "Sn 53%, O 43%"}, {"frequency_cm-1": 257, "symmetry": "A2", "relative_intensity": null, "raman_active": true, "kinetic_energy": "Sn 74%, O 26%"}, {"frequency_cm-1": 260, "symmetry": "A1 (∥ c)", "relative_intensity": 0, "raman_active": true, "kinetic_energy": "O 74%, Sn 23%"}, {"frequency_cm-1": 262, "symmetry": "B1 (∥ a)", "relative_intensity": 8, "raman_active": true, "kinetic_energy": "O 55%, Sn 36%"}, {"frequency_cm-1": 267, "symmetry": "B2 (∥ b)", "relative_intensity": 8, "raman_active": true, "kinetic_energy": "O 43%, Sn 33%, Ca 17%"}, {"frequency_cm-1": 276, "symmetry": "B2 (∥ b)", "relative_intensity": 100, "raman_active": true, "kinetic_energy": "O 67%, Sn 29%"}, {"frequency_cm-1": 280, "symmetry": "A1 (∥ c)", "relative_intensity": 30, "raman_active": true, "kinetic_energy": "O 84%, Sn 16%"}, {"frequency_cm-1": 291, "symmetry": "B1 (∥ a)", "relative_intensity": 11, "raman_active": true, "kinetic_energy": "O 93%"}, {"frequency_cm-1": 296, "symmetry": "A2", "relative_intensity": null, "raman_active": true, "kinetic_energy": "O 66%, Sn 28%"}, {"frequency_cm-1": 312, "symmetry": "A2", "relative_intensity": null, "raman_active": true, "kinetic_energy": "O 92%"}, {"frequency_cm-1": 313, "symmetry": "B1 (∥ a)", "relative_intensity": 63, "raman_active": true, "kinetic_energy": "O 73%, Sn 26%"}, {"frequency_cm-1": 326, "symmetry": "B2 (∥ b)", "relative_intensity": 0, "raman_active": true, "kinetic_energy": "O 92%"}, {"frequency_cm-1": 326, "symmetry": "A1 (∥ c)", "relative_intensity": 79, "raman_active": true, "kinetic_energy": "O 78%, Sn 20%"}, {"frequency_cm-1": 330, "symmetry": "A1 (∥ c)", "relative_intensity": 4, "raman_active": true, "kinetic_energy": "O 83%, Sn 16%"}, {"frequency_cm-1": 348, "symmetry": "A1 (∥ c)", "relative_intensity": 3, "raman_active": true, "kinetic_energy": "O 70%, Sn 21%"}, {"frequency_cm-1": 368, "symmetry": "B2 (∥ b)", "relative_intensity": 0, "raman_active": true, "kinetic_energy": "O 90%"}, {"frequency_cm-1": 387, "symmetry": "B1 (∥ a)", "relative_intensity": 0, "raman_active": true, "kinetic_energy": "O 98%"}, {"frequency_cm-1": 387, "symmetry": "B2 (∥ b)", "relative_intensity": 0, "raman_active": true, "kinetic_energy": "O 87%"}, {"frequency_cm-1": 401, "symmetry": "A1 (∥ c)", "relative_intensity": 2, "raman_active": true, "kinetic_energy": "O 98%"}, {"frequency_cm-1": 429, "symmetry": "B2 (∥ b)", "relative_intensity": 0, "raman_active": true, "kinetic_energy": "O 98%"}, {"frequency_cm-1": 450, "symmetry": "B2 (∥ b)", "relative_intensity": 1, "raman_active": true, "kinetic_energy": "O 83%, Sn 17%"}, {"frequency_cm-1": 475, "symmetry": "A2", "relative_intensity": null, "raman_active": true, "kinetic_energy": "O 100%", "motion": "stretches Sn–O"}, {"frequency_cm-1": 484, "symmetry": "B1 (∥ a)", "relative_intensity": 0, "raman_active": true, "kinetic_energy": "O 100%", "motion": "stretches Sn–O"}, {"frequency_cm-1": 484, "symmetry": "A1 (∥ c)", "relative_intensity": 0, "raman_active": true, "kinetic_energy": "O 100%", "motion": "stretches Sn–O"}, {"frequency_cm-1": 598, "symmetry": "B1 (∥ a)", "relative_intensity": 8, "raman_active": true, "kinetic_energy": "O 95%", "motion": "stretches Sn–O"}, {"frequency_cm-1": 602, "symmetry": "A2", "relative_intensity": null, "raman_active": true, "kinetic_energy": "O 95%", "motion": "stretches Sn–O"}, {"frequency_cm-1": 603, "symmetry": "B2 (∥ b)", "relative_intensity": 92, "raman_active": true, "kinetic_energy": "O 95%", "motion": "stretches Sn–O"}, {"frequency_cm-1": 615, "symmetry": "B1 (∥ a)", "relative_intensity": 73, "raman_active": true, "kinetic_energy": "O 95%", "motion": "stretches Sn–O"}, {"frequency_cm-1": 616, "symmetry": "A2", "relative_intensity": null, "raman_active": true, "kinetic_energy": "O 96%", "motion": "stretches Sn–O"}, {"frequency_cm-1": 625, "symmetry": "A1 (∥ c)", "relative_intensity": 74, "raman_active": true, "kinetic_energy": "O 96%", "motion": "stretches Sn–O"}, {"frequency_cm-1": 685, "symmetry": "A2", "relative_intensity": null, "raman_active": true, "kinetic_energy": "O 98%", "motion": "stretches Sn–O"}, {"frequency_cm-1": 715, "symmetry": "B2 (∥ b)", "relative_intensity": 0, "raman_active": true, "kinetic_energy": "O 100%", "motion": "stretches Sn–O"}, {"frequency_cm-1": 736, "symmetry": "B1 (∥ a)", "relative_intensity": 3, "raman_active": true, "kinetic_energy": "O 100%", "motion": "stretches Sn–O"}]}, "ground_state": {"method": "r²SCAN", "program": "dft", "energy_above_hull_meV_per_atom": 46, "magnetic_order": "none"}, "notes_on_the_results": {"notes": ["The second strongest line, at 603 cm⁻¹, is 92% as strong as the strongest, so a small error could make them change places.", "The Born charges, as means over directions and each element's atoms, are 2.70 for Ba, 2.47 for Ca, 4.33 for Sn and −2.31 for O. A line's dipole needn't follow from the mean Born charges, since their principal values run from −3.17 to −1.73 for O."]}, "run_times": {"this_property": ["r²SCAN DFPT Γ-point phonons, permittivity and Born charges with their ground state (20 atoms, 72 k-points, further k-points of its own for the field's response): 2.1 min on 16 vCPUs (Intel Xeon)."]}}